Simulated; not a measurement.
{"formula": "SrZrWO6", "space_group": "P-31c", "property": "relaxed structure and formation energy", "method": {"name": "r²SCAN", "program": "dft", "known_error": "On oxides and halides in our tests, it missed measured formation enthalpies by 0.07 eV per atom and volumes by 1% on average. Its competing phases and elements may have used one too. Put on one zero, their energies agreed within 0.13 meV per atom in nine of ten, but about one magnetic run in fifty ended in another state."}, "notes": ["A learned potential took the relaxation's first steps, and DFT finished it. No distortion of lower symmetry was looked for, except any that an order of spins or orbitals brings, so the crystal may be unstable against one.", "The values with spin–orbit coupling rest on a further run, with no atom moved. All the others leave it out.", "The hull is built from a list of measured and predicted phases of these elements, in the same method. Most of those were relaxed by a learned potential and then loosely by DFT, which in a few left the potential's cell as it was.", "In our tests the cohesive energies of 22 transition metals missed by 0.4 eV per atom on average, and a compound carries its elements' errors in proportion.", "Our list of phases has no other structure of this formula, so none was compared.", "In a wide-gap oxide of Ti, V, Nb, Ta, Mo or W, the gap in r²SCAN is typically 0 to 15% below the measured edge of absorption, by our tests."], "structure": {"cell": {"a": 5.379, "c": 10.501}, "sites": [["Sr", "2b", 0, 0, 0], ["Zr", "2c", "1/3", "2/3", 0.25], ["W", "2d", "2/3", "1/3", 0.25], ["O", "12i", 0.0231, 0.3895, 0.6465]], "relaxed_in": "r²SCAN", "before_relaxation": {"source": "a calculated one from the Alexandria database", "space_group": "P-31c", "cell": {"a": 5.457, "c": 10.649}, "sites": [["Sr", "2b", 0, 0, 0], ["Zr", "2c", "1/3", "2/3", 0.25], ["W", "2d", "2/3", "1/3", 0.25], ["O", "12i", 0.022, 0.3867, 0.6465]]}}, "values": {"formation_energy_eV_per_atom": -3.069, "energy_above_hull_meV_per_atom": 105, "cohesive_energy_eV_per_atom": 6.68, "band_gap_eV": 3.98, "gap_is_direct": false, "least_direct_gap_eV": 4.05, "density_g_per_cm3": 5.79, "volume_Å3_per_atom": 14.62, "magnetic_order": "none", "formation_energy_with_spin_orbit_eV_per_atom": -3.063, "band_gap_with_spin_orbit_eV": 3.9, "least_direct_gap_with_spin_orbit_eV": 3.96, "dimensions_of_bonding": 3, "is_polar": false, "nearest_neighbours_Å": {"W–O": 1.92, "Zr–O": 2.09, "Sr–O": 2.55}, "neighbours": {"Sr": "6 O at 2.55 Å [SrO₆ octahedron]", "Zr": "6 O at 2.09 Å [ZrO₆ octahedron, angles 75 to 96°]", "W": "6 O at 1.92 Å [WO₆ octahedron, angles 83 to 96°]", "O": "1 W at 1.92 Å, 1 Zr at 2.09 Å (W–O–Zr 101°) and 1 Sr at 2.55 Å"}, "shortest_distances_of_other_pairs_Å": {"Zr–W": 3.11}, "lowest_mixture_of_other_formulas": [{"formula": "SrWO4", "space_group": "I4_1/a", "share_of_atoms": 0.667, "formation_energy_eV_per_atom": -2.89, "structure_is_from": "the Materials Project"}, {"formula": "ZrO2", "space_group": "P2_1/c", "share_of_atoms": 0.333, "formation_energy_eV_per_atom": -3.742, "structure_is_from": "the Materials Project"}], "energy_above_that_mixture_meV_per_atom": 105}, "notes_on_the_results": {"notes": ["Through its 6 O, Sr shares corners with 6 Zr and 6 W. Through its 6 O, Zr shares edges with 3 W, and corners with 6 Sr. Through its 6 O, W shares edges with 3 Zr, and corners with 6 Sr.", "The formation energy is relative to fcc Sr (ferromagnetic in r²SCAN, unlike the real metal; the moments lower that metal by about 8 meV per Sr atom), ω-Zr (lower in r²SCAN than its usual form), bcc W and O₂ molecules.", "No moments survive from a start with parallel spins.", "The band gap is indirect, from M to Γ. The least direct gap lies at Γ."]}, "run_times": {"relaxation_and_ground_state": ["The learned potential PET-MAD, first guess at the structure, which DFT may not use (18 atoms): 12 s on 4 vCPUs (Intel Xeon).", "r²SCAN single point, 3 runs (18 atoms): from 11 s (32 k-points) to 17 s (48 k-points, spin-polarised) on 4 vCPUs (AMD EPYC), summing to 42 s.", "r²SCAN relaxation (18 atoms, 48 k-points, 5 steps): 17 s on 4 vCPUs (AMD EPYC).", "r²SCAN single point with band energies, 2 runs (18 atoms, 48 k-points): 8 s (bands at 9 k-points) and 16 s (bands at 36 k-points) on 4 vCPUs (AMD EPYC).", "r²SCAN+SOC single point with band energies (18 atoms, 32 k-points, bands at 7 k-points): 9 s on 16 vCPUs (AMD EPYC).", "Together these used 8.7 vCPU-minutes."]}}